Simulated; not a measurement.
{"formula": "AgGa5S8", "space_group": "P-42m", "property": "effective masses", "method": {"name": "r²SCAN without spin–orbit coupling or phonons, as the bare bands' conductivity masses, averaged over each edge's carriers at 300 K", "program": "The DFT code and BoltzTraP2 26.3.1", "known_error": "In our tests against HSE06 with spin–orbit coupling, r²SCAN's mean masses were 8% off for the electrons of 12 semiconductors and 13% off for the holes of nine, which were mostly too light."}, "notes": ["A carrier's mass is the harmonic mean over directions.", "The distance to the next band is the least at one k-point, among the states within 0.1 eV of the edge.", "Spin–orbit coupling splits a degenerate valence top, and can make the holes' density-of-states mass lighter.", "Values are capped at 50 mₑ. A heavier mass is only rough, and the interpolation's noise can make it far too light.", "The remaining notes are on the crystal's structure and ground state.", "r²SCAN puts Cu's and Ag's filled d levels too high, so such a compound's gap is typically 0.6 to 1.1 eV too narrow, and can close."], "values": {"electron_mass_mₑ": 0.27, "electron_masses_by_direction_mₑ": {"in the ab plane": 0.25, "along c": 0.31}, "electron_density_of_states_mass_mₑ": 0.26, "effective_density_of_conduction_states_at_300_K_per_cm3": 3.3e+18, "conduction_bottom_at": "Γ", "distance_to_the_next_conduction_band_eV": 0.69, "hole_mass_mₑ": 1.2, "hole_masses_by_direction_mₑ": {"in the ab plane": 0.83, "along c": "over 50"}, "hole_density_of_states_mass_mₑ": 4.6, "effective_density_of_valence_states_at_300_K_per_cm3": 2.5e+20, "valence_top_at": "A", "distance_to_the_next_valence_band_eV": 0.0}, "structure": {"cell": {"a": 5.202, "c": 11.288}, "sites": [["Ag", "1a", 0, 0, 0], ["Ga", "1b", 0.5, 0.5, 0.5], ["Ga", "4m", 0, 0.5, 0.2602], ["S", "4n", 0.2391, 0.2391, 0.3892], ["S", "4n", 0.2624, 0.2624, 0.854]], "relaxed_in": "r²SCAN", "starting_structure": "a calculated one, made by putting other elements into a structure from the Materials Project or the Crystallography Open Database and relaxing it with the learned potential PET-OMat"}, "ground_state": {"method": "r²SCAN", "program": "dft", "energy_above_hull_meV_per_atom": 6, "magnetic_order": "none"}, "notes_on_the_results": {"notes": ["Holes, whose edge lies at A: 0.83 mₑ in the ab plane and over 1600 along c, with a harmonic mean of 1.24. Their density-of-states mass, with all bands and valleys, is 4.57 mₑ. Two bands meet at the edge."]}, "run_times": {"this_property": ["r²SCAN single point with band energies, 2 runs (14 atoms, 32 k-points): 15 s (bands at 1 k-point) and 18 s (bands at 30 k-points) on 4 vCPUs (AMD EPYC).", "r²SCAN single point with band energies, 5 runs (14 atoms, 32 k-points): from 16 s (bands at 142 k-points) to 29 s (bands at 320 k-points) on 16 vCPUs (AMD EPYC), summing to 1.9 min.", "BoltzTraP2, band interpolation and Boltzmann transport (14 atoms, 4 bands, 634 irreducible k-points): 10 s on 4 vCPUs (Intel Xeon).", "Together these used 34 vCPU-minutes."]}}